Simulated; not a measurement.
{"formula": "Ag6GeO4(SO4)", "space_group": "I4_1/amd", "property": "dielectric response", "method": {"name": "r²SCAN perturbation theory, at 0 K", "program": "dft", "known_error": "In our tests against measurements, in r²SCAN, electronic permittivities were typically 5% off (81 crystals)."}, "notes": ["HSE06, or a U, can also open a gap in a crystal that is really a metal, and an insulator's response then doesn't apply to it.", "The remaining notes are on the crystal's structure and ground state.", "r²SCAN puts Cu's and Ag's filled d levels too high, so such a compound's gap is typically 0.8 to 1.5 eV too narrow, and can close."], "caution": "Some of these results are doubtful; see the notes after them.", "structure": {"origin_choice": 2, "cell": {"a": 6.981, "c": 18.296}, "sites": [["Ag", "8e", 0, 0.25, 0.1076], ["Ag", "16f", 0.2096, 0, 0], ["Ge", "4a", 0, 0.75, 0.125], ["S", "4b", 0, 0.25, 0.375], ["O", "16h", 0, 0.0413, 0.8209], ["O", "16h", 0, 0.0758, 0.4217]], "relaxed_in": "r²SCAN", "starting_structure": "a measured one from the Crystallography Open Database"}, "values": {"static_permittivity": null, "electronic_permittivity": null, "ionic_permittivity": null, "refractive_index": null, "principal_refractive_indices": null, "birefringence": null, "reflectance_below_the_gap": null, "electronic_polarisability_Å3_per_formula_unit": null, "static_permittivity_tensor": null, "electronic_permittivity_tensor": null, "born_charges_e": null, "infrared_active_frequencies_cm-1": null, "permittivity_that_each_adds": null, "other_optical_frequencies_cm-1": null, "highest_polar_longitudinal_frequency_cm-1": null}, "ground_state": {"method": "r²SCAN", "program": "dft", "energy_above_hull_meV_per_atom": 0, "magnetic_order": "none"}, "notes_on_the_results": {"notes": ["No permittivity is given. In r²SCAN the crystal has no gap, so it screens a steady field completely.", "The crystal has no gap in r²SCAN, and a separate run found one of 0.78 eV in HSE06."]}}